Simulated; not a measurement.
{"formula": "MgNiRuP2", "space_group": "I-4m2", "property": "orbital make-up of the electronic states", "method": {"name": "r²SCAN, with Löwdin's projections of the states", "program": "our DFT code", "known_error": "In our tests on 61 crystals, our DFT code and VASP agreed within 0.05 eV on a centre and 1 point on a share nine times in ten, but another choice of orbitals often changes a share by 10 to 60% of itself, and typically moves a centre by 0.1 eV, or by 0.3 for an early metal's d and 0.7 for a metal's p."}, "notes": ["Our DFT code projects the states on free atoms' orbitals, made orthogonal by Löwdin's method, and our own script averages over energy, so counts and shares are approximate.", "A shell's centre is the mean energy of the middle 80% of its filled states, over all its element's atoms, and its marks are the means around their 10% and 90% points. Its count includes its share of the bonds, so a formally empty shell has one too.", "Energies are from the Fermi level, and states are counted down to −12 eV, or −17 for P 3p. A shell may have gaps between its marks, so its centre is a mean and needn't be a level. Weight in a distant band can pull a mark far out, and the centre too.", "Densities of states are of both spins, and are converged to about 5%, except beside narrow peaks and in dips. Those at the Fermi level are averaged over about 0.1 eV, so beside a steep edge they take in its tail.", "The rest of the states lies in shells that aren't named, such as most elements' outer s, or in no orbital, as between the atoms. Most metals' empty p shells aren't projected on, so their neighbours' counts and shares take in part of that weight."], "caution": "The crystal's structure or ground state is in some doubt; see the notes after the results.", "values": {"filled_shells": {"Ni 3d": {"electrons_per_atom": 8.9, "centre_eV": -2.75, "lower_mark_eV": -4.7, "upper_mark_eV": -1.2}, "Ru 4d": {"electrons_per_atom": 7.6, "centre_eV": -3.42, "lower_mark_eV": -6.6, "upper_mark_eV": -0.9}, "P 3p": {"electrons_per_atom": 3.7, "centre_eV": -5.68, "lower_mark_eV": -8.6, "upper_mark_eV": -2.2}}, "states_at_the_fermi_level_per_eV_per_atom": 0.42, "mean_states_per_eV_per_atom_in_ranges_from_the_fermi_level": {"−1.5 to 0 eV": 0.5, "−0.3 to 0 eV": 0.46, "0 to 0.3 eV": 0.26, "0 to 1.5 eV": 0.37}, "shares_at_the_fermi_level_percent": {"Ru 4d": 36, "Ni 3d": 31, "P 3p": 21, "the rest": 11}, "states_at_the_fermi_level_per_eV_per_atom_of_its_element": {"Ni 3d": 0.65, "Ru 4d": 0.76, "P 3p": 0.23}}, "structure": {"cell": {"a": 3.887, "c": 9.207}, "sites": [["Mg", "2a", 0, 0, 0], ["Ni", "2c", 0, 0.5, 0.25], ["Ru", "2d", 0, 0.5, 0.75], ["P", "4e", 0, 0, 0.3818]], "relaxed_in": "r²SCAN", "starting_structure": "a calculated one from the Open Quantum Materials Database"}, "ground_state": {"method": "r²SCAN", "program": "our DFT code", "energy_above_hull_meV_per_atom": 77, "magnetic_order": "antiferromagnetic", "kind_of_order_is_decided_in_this_method": false}, "notes_on_the_results": {"notes": ["Within 1.5 eV of the Fermi level the density of states, per eV and atom and averaged over about 0.1 eV, is highest (0.74) at −1.15 eV. It stays above half of that from −1.48 to +0.03 eV. Within 1.5 eV of the Fermi level it is lowest (0.22) at +0.20 eV.", "The remaining notes are on the crystal's structure and ground state.", "The magnetic order is undecided, since the lowest states are too close to rank with confidence. Only some starts reach its moments, and DFT often gives such a metal moments that the real one lacks, so this one's may not be real."]}, "run_times": {"this_property": ["Our DFT code, r²SCAN single point with density of states (10 atoms, 324 k-points, 2,023-point k-mesh for the density of states, spin-polarised): 26 s on 16 vCPUs (AMD EPYC)."]}}